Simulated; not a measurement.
{"formula": "C16H16FN3O4", "space_group": "P-1", "property": "refractive index and optical absorption", "method": {"name": "r²SCAN+rVV10 by independent particles, moved to HSE06's gap, without excitons, local fields, phonons or spin–orbit coupling", "program": "dft", "known_error": "In our tests on three crystals of molecules or rare-gas atoms the refractive index was 6 to 9% too high, partly because their relaxed cells are denser than the measured ones."}, "notes": ["Local fields, which are strong in a molecule or a molecular ion, would lower the index most along its bonds, and can halve the birefringence, though they hardly changed a carbonate's.", "The onsets rest on HSE06's gap, which is too narrow in such crystals, and leave out excitons, which lower a real edge and so take back much of that error, or reverse it. In our two tests, that gap lay 0.3 and 0.4 eV above the measured edge of absorption.", "Coordinates of k are in the reciprocal axes of the conventional cell.", "The remaining notes are on the crystal's structure and ground state.", "In a crystal of molecules, the gap in r²SCAN+rVV10 was typically 35 to 45% narrower than by G₀W₀ in our tests."], "structure": {"cell": {"a": 8.411, "b": 8.729, "c": 11.036, "alpha": 72.94, "beta": 69.66, "gamma": 75.59}, "sites": [["C", "2i", -0.0058, 0.2952, 0.4881], ["C", "2i", 0.0465, 0.144, 0.561], ["C", "2i", 0.0915, 0.7513, 0.0851], ["C", "2i", 0.1111, 0.8996, 0.2147], ["C", "2i", 0.1079, 0.3808, 0.3828], ["C", "2i", 0.1524, 0.596, 0.8017], ["C", "2i", 0.2101, 0.0004, 0.1033], ["C", "2i", 0.2178, 0.0742, 0.5248], ["C", "2i", 0.2348, 0.9666, 0.9796], ["C", "2i", 0.277, 0.1293, 0.1094], ["C", "2i", 0.2818, 0.3126, 0.3476], ["C", "2i", 0.3216, 0.0672, 0.8627], ["C", "2i", 0.3352, 0.1579, 0.4186], ["C", "2i", 0.3671, 0.2246, -0.0053], ["C", "2i", 0.3864, 0.194, 0.8692], ["C", "2i", 0.4717, 0.2845, 0.6362], ["H", "2i", 0.0456, 0.6482, 0.0798], ["H", "2i", 0.0143, 0.6438, 0.8274], ["H", "2i", 0.0623, 0.5014, 0.3314], ["H", "2i", 0.182, 0.5103, 0.8892], ["H", "2i", 0.1844, 0.5306, 0.7239], ["H", "2i", 0.2212, 0.7773, 0.8284], ["H", "2i", 0.2585, 0.1519, 0.2051], ["H", "2i", 0.2556, 0.9539, 0.5814], ["H", "2i", 0.3348, 0.0434, 0.7686], ["H", "2i", 0.3673, 0.5164, 0.2183], ["H", "2i", 0.3409, 0.2914, 0.6343], ["H", "2i", 0.4203, 0.3586, 0.0836], ["H", "2i", 0.47, 0.1046, 0.3905], ["H", "2i", 0.4491, 0.829, 0.3873], ["H", "2i", 0.471, 0.6141, 0.4352], ["H", "2i", 0.5228, 0.3608, 0.2416], ["O", "2i", 0.0724, 0.9378, 0.3328], ["O", "2i", 0.251, 0.7237, 0.7531], ["O", "2i", 0.4377, 0.3481, 0.9912], ["O", "2i", 0.4703, 0.2972, 0.7628], ["N", "2i", 0.0548, 0.776, 0.2075], ["N", "2i", 0.1738, 0.8395, 0.9726], ["N", "2i", 0.3986, 0.3936, 0.2369], ["F", "2i", 0.1732, 0.6392, 0.4764]], "relaxed_in": "r²SCAN+rVV10", "starting_structure": "a measured one from the Crystallography Open Database"}, "values": {"refractive_index_at_long_wavelengths": 1.81, "electronic_permittivity": 3.27, "refractive_index_at_589_nm": 1.88, "refractive_index_at_589_nm_by_polarisation": {"at 36° from a": 1.66, "at 29° from c": 1.81, "at 52° from b": 2.14}, "birefringence_at_long_wavelengths": 0.397, "birefringence_at_589_nm": 0.481, "abbe_number": 15, "onset_of_direct_absorption_at_1_per_μm_eV": 3.77, "onset_above_band_gap_eV": 0.11, "onset_of_direct_absorption_at_10_per_μm_eV": 3.86, "direct_absorption_at_589_nm_per_μm": 0, "efficiency_of_an_ideal_solar_cell_0.5_μm_thick_by_direct_absorption_percent": 0.3}, "ground_state": {"method": "r²SCAN+rVV10", "program": "dft", "energy_above_hull_meV_per_atom": 256, "magnetic_order": "none"}, "notes_on_the_results": {"notes": ["Every transition is moved up by 0.72 eV, which makes the least direct gap 3.77 eV, as in HSE06. The band gap in HSE06 is 3.66 eV, and without phonons nothing is absorbed between the two.", "The transition across r²SCAN+rVV10's least direct gap, at the zone-boundary point k = (0.5, 0.5, 0), is weak: its Kane energy 2|p|²/m is 0.21 eV, as a mean over polarisations. The first transition at that point whose mean Kane energy is 1 eV or more lies 0.36 eV higher. But absorption is strong just above that gap, so the transition across the least direct gap doesn't describe the edge.", "Some polarisation reaches 1 per μm at 3.77 eV, and at 4.07 eV all of them do, a spread of 0.29 eV. The first polarisation lies at 57° from a and the last at 32° from a, 77° apart.", "Up to 11 eV, the mean ε₂, smoothed by 0.1 eV, has peaks of 3.9 at 4.0 eV, 3.5 at 5.3 eV, 1.7 at 6.4 eV and 1.0 at 7.3 eV.", "The remaining notes are on the crystal's structure and ground state.", "Its volume ends 9% smaller than in the measured structure from which it began. The calculation leaves out thermal and zero-point expansion."]}, "run_times": {"this_property": ["HSE06 single point with band energies (80 atoms, 12 k-points, bands at 7 k-points): 93 s on 32 vCPUs (Intel Xeon).", "r²SCAN+rVV10 single point with independent-particle optics (80 atoms, 24 k-points, 308 bands, k·p interpolation between the k-points): 94 s on 16 vCPUs (Intel Xeon).", "r²SCAN+rVV10 single point with independent-particle optics (80 atoms, 24 k-points, 1 k-point for the optics, 109 empty bands): 64 s on 16 vCPUs (Intel Xeon).", "Together these used 92 vCPU-minutes."]}}